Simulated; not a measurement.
{"formula": "Sr2Rh3AuBi4", "space_group": "P-4m2", "property": "plasma frequency and Fermi velocity", "method": {"name": "r²SCAN+rVV10", "program": "The DFT code and BoltzTraP2 26.3.1", "known_error": "In our tests on 28 metals, its plasma frequencies missed the measured ones by 13% in the median and were mostly too high, most of all in the magnets Fe and FeSn, at 1.7 and 2.6 times the measured."}, "notes": ["BoltzTraP2 interpolated the bands from 550 irreducible k-points. The sums over the Fermi surface are at 300 K, without spin–orbit coupling. The plasma frequency is Drude's, unscreened. All electrons are taken to have one mean free path λ, which isn't calculated. Correlations that make electrons heavier are left out."], "values": {"plasma_frequency_eV": 3.84, "rms_fermi_velocity_1e5_m_per_s": 4.94, "resistivity_times_mean_free_path_1e-16_ohm_m2": 17.4, "lowest_plasma_frequency_eV": 2.07, "highest_plasma_frequency_eV": 4.47, "resistivity_times_mean_free_path_along_best_axis_1e-16_ohm_m2": 13.1, "resistivity_times_mean_free_path_along_worst_axis_1e-16_ohm_m2": 50.4}, "structure": {"cell": {"a": 4.836, "c": 10.541}, "sites": [["Sr", "2g", 0, 0.5, 0.2447], ["Rh", "1a", 0, 0, 0], ["Rh", "2g", 0, 0.5, 0.617], ["Au", "1b", 0.5, 0.5, 0], ["Bi", "1c", 0.5, 0.5, 0.5], ["Bi", "1d", 0, 0, 0.5], ["Bi", "2g", 0, 0.5, 0.8676]], "relaxed_in": "r²SCAN+rVV10", "starting_structure": "a calculated one from the Alexandria database"}, "ground_state": {"method": "r²SCAN+rVV10", "program": "dft", "energy_above_hull_meV_per_atom": 92, "magnetic_order": "none"}, "notes_on_the_results": {"notes": ["The plasma frequency is 4.47 eV in the ab plane and 2.07 along c, with a root mean square of 3.84. On their own k-mesh, these sums have 0.57 states per eV and atom at the Fermi level.", "The resistivity times λ is 13.1 × 10⁻¹⁶ Ω m² in the ab plane and 50.4 along c, with a harmonic mean of 17.4."]}, "run_times": {"this_property": ["r²SCAN+rVV10 single point with band energies, 7 runs (10 atoms, 192 k-points): from 9 s (bands at 93 k-points) to 89 s (bands at 320 k-points) on 16 vCPUs, summing to 4.0 min.", "BoltzTraP2, band interpolation and Boltzmann transport, 4 runs (10 atoms, 7 bands): from 3 s (40 irreducible k-points) to 5 s (550 irreducible k-points) on 4 vCPUs (AMD EPYC), summing to 16 s.", "Together these used 65 vCPU-minutes."]}}